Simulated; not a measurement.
{"formula": "Cu4MnTe4", "space_group": "I-42m", "property": "band gap", "method": {"name": "HSE06, without phonons or spin–orbit coupling", "program": "dft", "known_error": "In our tests HSE06 left no gap in two magnets that are measured to have one of about 1 eV or more."}, "notes": ["The calculation keeps the crystal's symmetry, so it could miss a gap that needs orbitals or charges to order, or atoms to pair.", "The remaining notes are on the crystal's structure and ground state.", "r²SCAN can give a metal moments that are too large, or that the real one lacks, and can choose the wrong order."], "structure": {"cell": {"a": 5.926, "c": 11.984}, "sites": [["Cu", "4c", 0, 0.5, 0], ["Cu", "4e", 0, 0, 0.2316], ["Mn", "2a", 0, 0, 0], ["Te", "8i", 0.2357, 0.2357, 0.3728]], "relaxed_in": "r²SCAN", "starting_structure": "a calculated one from the Alexandria database"}, "values": {"band_gap_eV": 0.0}, "ground_state": {"method": "r²SCAN", "program": "dft", "energy_above_hull_meV_per_atom": 19, "band_gap_eV": 0.0, "band_gap_with_spin_orbit_eV": 0.0, "magnetic_order": "ferromagnetic"}, "notes_on_the_results": {"notes": ["Neither spin has a gap at the Fermi level in HSE06."]}, "run_times": {"this_property": ["HSE06 single point with band energies, 2 runs (9 atoms, 75 k-points, bands at 8 k-points, spin-polarised): 82 to 88 s each on 16 vCPUs (AMD EPYC).", "PBEsol+U single point, 2 runs (9 atoms, 16 k-points, spin-polarised): 7 to 11 s each on 4 vCPUs (AMD EPYC).", "PBEsol+U search for the lowest filling of the orbitals (9 atoms, 16 k-points, spin-polarised, light settings): 5 s on 4 vCPUs (AMD EPYC 9R45).", "Together these used 47 vCPU-minutes."]}}